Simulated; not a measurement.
{"formula": "Cs2MgZnCl6", "space_group": "R-3m", "property": "electric field gradients and quadrupole couplings", "method": {"name": "r²SCAN+rVV10", "program": "dft", "known_error": "In our tests on 74 crystals, 83 quadrupole couplings of various elements lay typically 10% from the measured ones, and within 25% four times in five, though small ones can be far off."}, "notes": ["The gradients are for atoms at rest. Vzz is the tensor's principal value of largest size. A coupling is the size of eQVzz/h, for the isotope's tabulated quadrupole moment Q (Stone, IAEA, INDC(NDS)-0833, 2021). A site's number counts its element's sites in the structure's order.", "The remaining notes are on the crystal's structure and ground state.", "The gap of a halide in r²SCAN+rVV10 is typically 25 to 35% too narrow, by our tests."], "values": {"sites": {"Cs1": {"Vzz_1e21_V_per_m2": 2.48, "asymmetry": 0.0, "isotope": "133Cs", "quadrupole_coupling_size_MHz": 0.205, "highest_NQR_line_MHz": 0.044}, "Cs2": {"Vzz_1e21_V_per_m2": 0.87, "asymmetry": 0.0, "isotope": "133Cs", "quadrupole_coupling_size_MHz": 0.072, "highest_NQR_line_MHz": 0.015}, "Mg1": {"Vzz_1e21_V_per_m2": 0.071, "asymmetry": 0.0, "isotope": "25Mg", "quadrupole_coupling_size_MHz": 0.342, "highest_NQR_line_MHz": 0.103}, "Mg2": {"Vzz_1e21_V_per_m2": -0.22, "asymmetry": 0.0, "isotope": "25Mg", "quadrupole_coupling_size_MHz": 1.04, "highest_NQR_line_MHz": 0.313}, "Zn": {"Vzz_1e21_V_per_m2": -0.028, "asymmetry": 0.0, "isotope": "67Zn", "quadrupole_coupling_size_MHz": 0.084, "highest_NQR_line_MHz": 0.025}, "Cl1": {"Vzz_1e21_V_per_m2": -6.18, "asymmetry": 0.77, "Vzz_axis": "at right angles to c", "isotope": "35Cl", "quadrupole_coupling_size_MHz": 12.2, "highest_NQR_line_MHz": 6.69}, "Cl2": {"Vzz_1e21_V_per_m2": 11.7, "asymmetry": 0.01, "Vzz_axis": "along its bonds to Mg and Zn", "isotope": "35Cl", "quadrupole_coupling_size_MHz": 23.1, "highest_NQR_line_MHz": 11.5}}}, "structure": {"cell": {"a": 7.144, "c": 35.299}, "sites": [["Cs", "6c", 0, 0, 0.1264], ["Cs", "6c", 0, 0, 0.2902], ["Mg", "3a", 0, 0, 0], ["Mg", "3b", 0, 0, 0.5], ["Zn", "6c", 0, 0, 0.4123], ["Cl", "18h", 0.157, 0.843, 0.4563], ["Cl", "18h", 0.1662, 0.8338, 0.6258]], "relaxed_in": "r²SCAN+rVV10", "starting_structure": "a calculated one from the Alexandria database"}, "ground_state": {"method": "r²SCAN+rVV10", "program": "dft", "energy_above_hull_meV_per_atom": 15, "magnetic_order": "none"}, "notes_on_the_results": {"notes": ["By Löwdin's projections, Cl1's p orbital along the axis of Vzz holds 1.89 electrons, and the two across it 1.85 each on average; Cl2's p orbital along the axis of Vzz holds 1.82 electrons, and the two across it 1.90 each on average. These counts move charge from anions to cations, so they compare only between sites with like neighbours, and to about 0.03 electron. In our tests an imbalance of under 0.2 electron followed the gradient poorly."]}, "run_times": {"this_property": ["r²SCAN+rVV10 single point with electric field gradients (20 atoms, 108 k-points): 16 s on 16 vCPUs (Intel Xeon).", "r²SCAN+rVV10 single point (20 atoms, 108 k-points): 20 s on 16 vCPUs (Intel Xeon).", "Together these used 9.6 vCPU-minutes."]}}